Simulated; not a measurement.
{"formula": "La2MgNiO6", "space_group": "R-3", "property": "point defect", "of": {"defect": "Mg on La's site"}, "method": {"name": "r²SCAN supercell at one k-point, searched from several starting structures in PBEsol, corrected for its size, and set against HSE06's band edges", "program": "VASP 6.6.1, with our DFT code for the band edges and the permittivity, and pydefect 0.10.1 for the correction"}, "notes": ["Charges from +3 to −1 were calculated, in a supercell of 80 atoms whose images lie 10.8 Å apart. There, at one mean-value k-point, away from Γ, VASP relaxed 15 defect structures with PBEsol, and then, with r²SCAN, the best at each charge that the defect held. A relaxation stops, often at its first step in the second functional, once it is predicted to gain under 4 meV more in the first or 8 meV in the second, and that gain is counted. One that runs out of steps may have up to 50 meV left. The size correction (after Kumagai and Oba) uses a static permittivity of 22 to 27 by axis.", "O₂ is taken as no richer than at 1000 K and 1 bar, and all else is at 0 K.", "The remaining notes are on the crystal's structure and ground state.", "The gap in r²SCAN is typically 20 to 30% too narrow, by our tests."], "structure": {"cell": {"a": 5.474, "c": 13.174}, "sites": [["La", "6c", 0, 0, 0.2508], ["Mg", "3a", 0, 0, 0], ["Ni", "3b", 0, 0, 0.5], ["O", "18f", 0.0152, 0.4572, 0.2475]], "relaxed_in": "r²SCAN", "starting_structure": "a calculated one from the Materials Project"}, "values": {"host_band_gap_eV": 2.67, "stable_charges": [1, -1], "transition_levels": [{"charges": "+1/-1", "above_valence_band_eV": 0.63, "below_conduction_band_eV": 2.05}], "formation_energy_with_fermi_level_at_valence_band_top_eV": {"+1": 2.75, "-1": 4.01}, "formation_energy_with_fermi_level_in_mid_gap_eV": 2.67, "growth_for_these_energies": {"favours_the_defect": "most", "chemical_potentials_from_elements_at_0_K_eV": {"Mg": -4.85, "La": -7.67}, "in_equilibrium_with": ["O₂ gas at 1000 K and 1 bar", "solid MgO from the Materials Project", "solid LaNiO₃ from the Materials Project"]}, "opposite_growth": {"chemical_potentials_from_elements_at_0_K_eV": {"Mg": -4.62, "La": -7.22}, "in_equilibrium_with": ["solid LaNiO₃ from the Materials Project", "solid La₂O₃ from the Materials Project"], "adds_to_formation_energy_eV": 0.23}}, "ground_state": {"method": "r²SCAN", "program": "our DFT code", "energy_above_hull_meV_per_atom": 0, "magnetic_order": "none"}, "notes_on_the_results": {"notes": ["Aligned by the mean electrostatic potential, HSE06's valence-band top lies 0.65 eV below r²SCAN's, and its conduction-band bottom 0.47 eV above r²SCAN's, whose gap is 1.55 eV with the supercell's settings. Unless it is said below, a deep level stays put while those edges move, so its depth changes by that edge's shift.", "The level (+1/−1) takes more than one electron at once (negative U), and there the charge 0 lies 0.16 eV higher with its hole self-trapped (and its self-interaction taken out).", "At a charge of −1, it has 6 O at 2.24 to 2.28 Å, where La had 9 O at 2.46 to 2.74 Å (of which 3 O are now 3.38 Å away), and lies 0.6 Å off the site. At a charge of +1, it has 7 O at 2.07 to 2.79 Å, where La had 9 O at 2.46 to 2.74 Å (of which 3 O are now 3.03 to 3.32 Å away), and lies 0.7 Å off the site, and one O atom has moved 1.4 Å towards the defect's site, and two O have formed a bond of 1.50 Å.", "The following capture's numbers are only for information, and aren't settled, since one of its two states is never stable. At a charge of 0 the defect can capture an electron from the conduction-band bottom, which frees 2.20 eV. The atoms then move, by 2.0 amu^½ Å in mass-weighted distance, and give 0.54 eV to phonons, so the emission peaks at 1.66 eV. Of that relaxation, 0.23 eV is the correction for the cell's size, mostly for the ions' polarisation beyond it. The motion and its forces are only those within the cell. By the forces that set off that motion, the phonons' mean energy is 51 meV, and so the Huang–Rhys factor is 11. That makes the band 0.39 eV wide at half its height in the cold, and 0.45 eV at 300 K. The two states' parabolas cross 1.3 eV up, which is the classical barrier to capture without light. Any error in HSE06's gap passes into these energies. This capture is at the level (0/−1), 0.47 eV above the valence-band top and 2.20 eV below the conduction-band bottom. That isn't among the levels above, since the state at a charge of 0 misses being stable by 0.16 eV where it comes nearest. In that state the hole traps itself. 41% of its orbital is on one O, with 14% on one Ni and 10% on another O nearby. The first O's bond to Ni, of 1.89 Å, shortens by 0.04 Å, its 2 bonds to Mg, of 2.04 to 2.24 Å, lengthen by between 0.03 and 0.10 Å, and its 3 bonds to La, of 2.69 to 3.33 Å, lengthen by between 0.04 and 0.17 Å.", "With the Fermi level at the valence-band top, the formation energy is 3.54 eV at a charge of 0. By these runs that charge is never stable.", "This Mg has no valence electron left to give once the defect's charge is −1, so at +1 the further holes are on the host's atoms. Only the nearest neighbours are listed, so longer bonds may be left out. The host's Ni may turn high-spin beside a defect, which wasn't sought, so lower states may have been missed. In such a compound of Ni, HSE06's gap may be too wide as well as too narrow, and the levels' depths err with it. The edges' error also passes into the formation energies of charged states, and of those with a shallow or localised carrier."], "on_the_method": {"known_error": "This sort of defect wasn't checked systematically, but donors' levels deeper than 0.1 eV were 0.4 eV from measured ones on average, and anion vacancies' 0.6 eV; formation energies were 0.5 eV off for Schottky and Frenkel pairs, nearly all in halides, and a like calculation of neutral oxygen vacancies was 0.8 eV off."}}, "run_times": {"this_property": ["Our DFT code, r²SCAN single point (10 atoms, 98 k-points): 15 s on 4 vCPUs (Intel Xeon).", "Our DFT code, HSE06 single point with band energies (10 atoms, 98 k-points, bands at 1 k-point): 42 s on 16 vCPUs (Intel Xeon).", "Our DFT code, r²SCAN single point with band energies (10 atoms, 162 k-points, bands at 4 k-points): 8 s on 4 vCPUs (Intel Xeon).", "Our DFT code, r²SCAN DFPT Γ-point phonons, permittivity and Born charges with their ground state (10 atoms, 5×5×5 k-mesh, further k-points of its own for the field's response): 14 s on 16 vCPUs (AMD EPYC).", "pydefect, finite-size charge corrections, 22 runs: 1 to 4 s each on 4 vCPUs, summing to 59 s.", "Its runs, timed or not, include those on the perfect crystal, and any on an element, but not those behind its hull of competing phases."]}}